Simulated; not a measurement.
{"step": "WO2Cl2* + B* → WO2Cl* + BCl*", "face": "W(110)", "about": "Part of a network of reactions for the thermal atomic layer deposition of W on itself. The slab was cut from the crystal at rev-vdW-DF2's lattice (a = 3.172 Å), and is 6.7 Å thick, with its lowest 50% of atoms held. In rev-vdW-DF2's tests of this slab with Cl, CO and an adatom, a finer k-mesh than the energies' moved an energy of adsorption by up to 0.04 eV (2.1%), a wider cell (where the site was the same) by 0.010 eV (0.5%), and more held layers by 0.02 eV (0.8%), where the percentages are of those energies' mean size.", "method": "Plane-wave PAW DFT in our DFT code. rev-vdW-DF2 made the structures and vibrations, from starts that learned potentials proposed, and r²SCAN+rVV10, optB88-vdW and RPBE are single points on those structures. optB88-vdW is close kin to rev-vdW-DF2, so their agreement shows little, and RPBE has no dispersion, so it binds large fragments too weakly. A star marks what is adsorbed. Each fragment is alone in its cell on a clean face, where a film that grows is crowded and rough. Energies are electronic, with no zero-point energy unless they say so. The slab is W64, with its lowest 32 atoms held, in a cell of 1.14 nm² by 25 Å, with a dipole correction. Its k-mesh is 3×3 for structures and 3×3 for energies, which are extrapolated from a Gaussian smearing of 0.2 eV. Each energy had a search for lower electronic states. rev-vdW-DF2's also tested for a magnet, and the other methods have spin only where it found one. Wavenumbers are with the slab held still, so by the reduced mass the stretch of a bond to one of its atoms is too low, by up to about half where that atom is much the lighter. Reactants and products are each at their lowest found, and apart, from runs that aren't among those timed here. For a metal complex that any cycle doses, a whole silane, H2, O2, O3 and N2O, that is only among the forms in which it lands from the gas. Atoms count as bonded within 1.22 times the sum of their covalent radii plus 0.1 Å, and hollows of different stacking aren't told apart.", "search": "The learned potential PET-MAD began 18 scans and 40 guesses with the bonds half made, and refined the lowest, which it also tried at 24 other places. Another learned potential climbed from 32 copies of the lowest tops. DFT tried 2 of the lowest paths, and a lower one may exist. Moves between sites and conformers are taken to be faster than the step. One calculator jumped between all these structures, which is the likely cause of any warning on its trajectory's energy.", "known_errors": ["Against 15 barriers of small molecules on Ru, Rh, Ir and NiAl, derived from measurements (three are those of functionals that match molecular beams, one of them RPBE), the mean absolute error was 0.41 eV (46% of the mean size) in rev-vdW-DF2, 0.50 (55%) in r²SCAN+rVV10, 0.35 (39%) in optB88-vdW and 0.16 (18%) in RPBE. On average rev-vdW-DF2 put the 7 from the gas 0.56 eV (77%) too low, the 5 splittings on the surface 0.29 eV (31%) too low and the 3 recombinations 0.28 eV (22%) too high. In rev-vdW-DF2, 29 differences between them of over 0.2 eV (0.87 on average) were 58% off, and 86% had the right sign. So rev-vdW-DF2 missed our pass mark (0.2 eV and 25%, with differences under 50% off and 85% right in sign). RPBE met it. Trends between faces are barely tested. No measured case had a halogen, a precursor or a large ligand, or was on Mo or a silicide.", "In all 26 whole reactions that were checked against tabulated enthalpies (of metal halides, carbonyls and RuO₄), all four methods put the way from the gaseous precursor to the film too far uphill, by a mean 1.6 to 1.9 eV a molecule (47% to 57% of the mean size). Their spread doesn't show this error, and how it's shared among the steps is unknown.", "A random 162 steps were searched again on PET-MAD alone, about three times as hard and from another seed. In rev-vdW-DF2 its top was over 0.1 eV lower (about 14% of a typical barrier) in 24, and that much higher in 11. Only 10 of the lower ones were converged saddles that lead to the products, and those were at most 0.5 eV lower.", "As a test of the program alone, VASP made r²SCAN+rVV10 single points on the same structures for 1099 steps of smaller fragments without spin. Its barriers differed from our DFT code's by a mean 0.004 eV (0.6% of their mean size), and by at most 0.03."], "outcome": "The top is a saddle that was converged on DFT's forces, with a negative curvature along its mode. DFT relaxations from its two sides gave the structures before and after it. Those could stop at 0.05 eV/Å, so either may be a shelf and no true minimum.", "top_above_the_reactants_eV": {"rev-vdW-DF2": 0.49, "r²SCAN+rVV10": 0.62, "optB88-vdW": 0.49, "RPBE": 0.22, "range": "0.40 eV, 88% of their mean size (0.13 eV without RPBE)"}, "reaction_energy_eV": {"rev-vdW-DF2": -0.11, "r²SCAN+rVV10": -0.01, "optB88-vdW": -0.1, "RPBE": -0.49, "range": "0.48 eV, 270% of their mean size (0.10 eV without RPBE)", "signs": "too near zero to tell"}, "rates": {"about": "By transition-state theory, at kT/h over the highest in free energy of the top and the two sides, with no tunnelling, diffusion or count of equivalent paths. Where two fragments meet, a constant is per site, and is to be multiplied by both coverages. The adsorbate's atoms vibrate harmonically on a rigid slab, with imaginary modes and those under 50 cm⁻¹ raised to that, which understates the entropy of what is loosely bound.", "°C": [200, 300, 400], "forward": {"rev-vdW-DF2_zero_point_change_to_the_top_eV": -0.01, "rev-vdW-DF2_prefactor_over_the_top_at_300_°C_per_s": "4.5e+12", "log10_rate_constant_per_s": {"rev-vdW-DF2": [7.5, 8.4, 9.1], "r²SCAN+rVV10": [6.1, 7.2, 8.1], "optB88-vdW": [7.5, 8.4, 9.0], "RPBE": [10.4, 10.8, 11.1], "range": [4.3, 3.6, 3.0], "range_without_RPBE": [1.4, 1.2, 1.0]}}, "backward": {"rev-vdW-DF2_zero_point_change_to_the_top_eV": 0.01, "rev-vdW-DF2_prefactor_over_the_top_at_300_°C_per_s": "6.6e+11", "log10_rate_constant_per_s": {"rev-vdW-DF2": [5.4, 6.5, 7.3], "r²SCAN+rVV10": [5.0, 6.2, 7.0], "optB88-vdW": [5.4, 6.5, 7.3], "RPBE": [4.2, 5.5, 6.4], "range": [1.2, 1.0, 0.9], "range_without_RPBE": [0.4, 0.3, 0.3]}}}, "in_rev-vdW-DF2": {"apart": {"WO2Cl2*": "W to 3 W; Cl to 1 W; Cl to 2 W; O to 1 W (×2)", "B*": "B to 4 W", "WO2Cl*": "W to 4 W; O to 1 W; O to 3 W", "BCl*": "B to 4 W"}, "along_the_path": {"before": {"eV_against_the_top_on_the_structures_mesh": -0.35, "parting_W1–Cl3_Å": 2.48, "forming_Cl3–B6_Å": 2.98, "bonded": "W to 4 W; Cl to 1 W; O to 1 W (×2); B to 4 W"}, "top": {"eV_against_the_top_on_the_structures_mesh": 0.0, "parting_W1–Cl3_Å": 2.96, "forming_Cl3–B6_Å": 2.28, "bonded": "W to 4 W; Cl to 1 W; O to 1 W (×2); B to 4 W"}, "after": {"eV_against_the_top_on_the_structures_mesh": -0.58, "parting_W1–Cl3_Å": 4.92, "forming_Cl3–B6_Å": 1.77, "bonded": "W to 3 W; O to 1 W (×2); B to 4 W"}}, "at_the_top": {"bonds_to_the_slab_Å": {"W1–W(s)": [2.6, 2.88, 2.9, 3.31], "Cl3–W(s)": [2.53], "O4–W(s)": [1.96], "O5–W(s)": [2.02], "B6–W(s)": [2.13, 2.14, 2.39, 2.5]}, "own_bonds_Å": {"W1–Cl2": 2.28, "W1–Cl3": 2.96, "W1–O4": 1.89, "W1–O5": 1.83, "Cl3–B6": 2.28}, "bader_charge_e": -1.97, "bader_charges_e": {"W1": 1.56, "Cl2": -0.52, "Cl3": -0.51, "O4": -1.0, "O5": -0.98, "B6": -0.51}, "work_function_eV": {"clean": 5.02, "with_it": 5.38}, "d_band_centre_of_the_bonded_atoms_when_clean_eV": 0.0, "largest_move_of_a_slab_atom_Å": 0.18, "wavenumbers_cm-1": "205i 63 65 82 92 111 163 211 221 254 295 371 427 492 506 569 632 694", "structure_Å": "W1 0.00 0.00 2.24; Cl2 -0.62 -1.46 3.88; Cl3 2.59 -1.38 2.67; O4 1.33 1.33 2.10; O5 -1.39 1.18 2.18; B6 3.99 -2.48 1.24; W(s) -0.53 -1.25 0.02; W(s) -1.50 1.37 0.17; W(s) 2.24 -1.26 0.16; W(s) 1.37 1.41 0.15; W(s) 3.06 -3.90 -0.04; W(s) 5.82 -3.75 0.10; W(s) 5.03 -1.11 -0.03"}}, "doubts": ["Some of these results are doubtful; see the notes after them."], "notes_on_the_results": {"doubts": ["WO2Cl2* has a pose 0.30 eV lower in rev-vdW-DF2 that counts as broken, though its W–Cl distance is only 3.27 Å, so its energy depends on where a bond is taken to end."]}, "run_times": ["a search for a fragment's poses with the learned potential PET-MAD (69 atoms): 701 s on 16 vCPUs (Intel Xeon).", "a search for a step's saddles with the learned potential PET-MAD (70 atoms): 1,273 s on 16 vCPUs (AMD EPYC).", "rev-vdW-DF2 search for a saddle and its ends in our DFT code, with the learned potential PET-MAD choosing the steps (70 atoms): 3,795 s on 16 vCPUs (Intel Xeon).", "rev-vdW-DF2 relaxation of a slab in our DFT code (64 atoms): 78 s on 16 vCPUs (Intel Xeon).", "rev-vdW-DF2 single point on a slab in our DFT code, with a search for lower electronic states, 3 runs (64 to 70 atoms): 122 to 792 s each on 16 vCPUs (AMD EPYC, Intel Xeon).", "r²SCAN+rVV10 single point on a slab in our DFT code, with a search for lower electronic states, 2 runs (64 to 70 atoms): 151 to 191 s each on 16 vCPUs (AMD EPYC).", "optB88-vdW single point on a slab in our DFT code, with a search for lower electronic states, 2 runs (64 to 70 atoms): 45 to 117 s each on 16 vCPUs (AMD EPYC, Intel Xeon).", "RPBE single point on a slab in our DFT code, with a search for lower electronic states, 2 runs (64 to 70 atoms): 29 to 109 s each on 16 vCPUs (AMD EPYC, Intel Xeon).", "searches for saddles and their ends with a learned potential, and not DFT (70 atoms): 26 s on one shared H100.", "rev-vdW-DF2 force constants of an adsorbate by finite differences in our DFT code (70 atoms): 2,029 s on 16 vCPUs (Intel Xeon)."]}